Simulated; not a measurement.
{"formula": "HgIn4P4S", "space_group": "R3m", "property": "point defect", "of": {"defect": "Hg vacancy"}, "method": {"name": "DD-RSH-CAM supercell at one k-point, with the atoms held where r²SCAN+rVV10 left them after a search in PBEsol, and corrected for its size", "program": "VASP 6.6.1, with our DFT code for the band gap and the permittivities, and pydefect 0.10.1 for the correction"}, "notes": ["Charges from +2 to −2 were calculated, in a supercell of 70 atoms whose images lie 11.0 Å apart. There, at one mean-value k-point, away from Γ, VASP relaxed 25 defect structures with PBEsol, and then, with r²SCAN+rVV10, the best at each charge that the defect held. A relaxation stops, often at its first step in the second functional, once it is predicted to gain under 4 meV more in the first or 8 meV in the second, and that gain is counted. One that runs out of steps may have up to 50 meV left. The size correction (after Kumagai and Oba) uses a static permittivity of 13.1 to 15.1 by axis.", "VASP then ran DD-RSH-CAM on six of the defect's structures and on the perfect cell, with the atoms held. Those are the states that were stable in r²SCAN or might become so, and the hybrid hasn't tested any other charge. The valence-band top is the perfect cell's highest level, moved by r²SCAN's step from its k-point to the true top, and the gap of 1.2 eV is DD-RSH-CAM's by our DFT code. These values leave out spin–orbit coupling, which narrows the ground state's gap by 0.04 eV. DD-RSH-CAM's share of exact exchange falls from 100% at short range to 11% at long range, which is the inverse of the crystal's electronic permittivity, and is half way between at 0.4 Å.", "At a charge of 0 or above, the vacancy's holes can bond the anions around it in many ways. So further starting structures brought those anions together, or moved one towards the empty site. The most promising new structures, if any, were also relaxed in r²SCAN+rVV10, and count where it finds them clearly lower. A still lower one isn't ruled out.", "The remaining notes are on the crystal's structure and ground state.", "Without spin–orbit coupling, a narrow gap in r²SCAN+rVV10 of a compound of Sb, Te, Hg or Tl can be too wide as well as too narrow."], "caution": "Some of these results are doubtful; see the notes after them.", "structure": {"cell": {"a": 4.158, "c": 51.099}, "sites": [["Hg", "3a", 0, 0, 0], ["In", "3a", 0, 0, 0.1974], ["In", "3a", 0, 0, 0.3976], ["In", "3a", 0, 0, 0.5969], ["In", "3a", 0, 0, 0.7975], ["P", "3a", 0, 0, 0.0481], ["P", "3a", 0, 0, 0.2474], ["P", "3a", 0, 0, 0.4477], ["P", "3a", 0, 0, 0.8475], ["S", "3a", 0, 0, 0.6455]], "relaxed_in": "r²SCAN+rVV10", "starting_structure": "a calculated one, made by putting other elements into a structure from the Materials Project or the Crystallography Open Database and relaxing it with the learned potential PET-OMat"}, "values": {"host_band_gap_eV": 1.24, "stable_charges": [2, -1, -2], "transition_levels": [{"charges": "+2/-1", "above_valence_band_eV": null, "below_conduction_band_eV": null}, {"charges": "-1/-2", "above_valence_band_eV": 0.76, "below_conduction_band_eV": 0.48}]}, "ground_state": {"method": "r²SCAN+rVV10", "program": "our DFT code", "energy_above_hull_meV_per_atom": 26, "magnetic_order": "none"}, "notes_on_the_results": {"notes": ["A hybrid can put a charge's structures and spins in another order than r²SCAN+rVV10 does, and tends to favour bonds between anions. So any other one that r²SCAN+rVV10 had relaxed was to be repeated too, if by r²SCAN+rVV10's differences of energy it would come within 0.2 eV of being stable in DD-RSH-CAM, or within 0.8 eV where it has more such bonds than r²SCAN+rVV10's choice. None came so near.", "As the Fermi level rises through the gap, the defect's charge goes from +2 to −1, then −2. (−1/−2) lies 0.76 eV above the valence-band top and 0.48 eV below the conduction-band bottom.", "At a charge of −2, its nearest P (at first 2.46 Å away) moves about 0.35 Å inwards, and its 3 nearest S (at first 2.63 Å away) move about 0.15 Å inwards. At a charge of −1, with one unpaired electron and 72% of the atoms' spin on one P, its nearest P (at first 2.46 Å away) moves about 0.15 Å outwards, and its 3 nearest S (at first 2.63 Å away) move about 0.2 Å inwards. At a charge of +2, one P atom nearby moves 2.8 Å, into the empty site, and then has 3 S at 2.16 Å.", "With self-interaction taken out, the study in r²SCAN traps a hole 0.54 eV from the valence-band top, at a charge of −1. Methods can differ by half an eV or more on such a carrier, even on one structure.", "At a charge of +2 it has in effect become P on Hg's site beside a vacancy of P. No barrier to that change was calculated, so a plain vacancy may persist, with other levels. Only the nearest neighbours are listed, so longer bonds may be left out.", "Separate calculations, on this crystal or similar ones, suggest that, at a charge of +2 or +1, the vacancy may have a lower structure than this search found. So the values that this is estimated to change most aren't given, and others may be off by some tenths of an eV. The other values and notes are for the structures that were found, which may persist behind a barrier that wasn't calculated."], "on_the_method": {"known_error": "This sort of defect wasn't checked systematically, but donors' levels deeper than 0.1 eV were 0.4 eV from measured ones on average, and anion vacancies' 0.2 eV."}}, "run_times": {"this_property": ["Our DFT code, r²SCAN DFPT permittivity and Born charges with their ground state (10 atoms, 196 k-points, further k-points of its own for the field's response): 1.8 min on 16 vCPUs (AMD EPYC).", "Our DFT code, RPA@r²SCAN dielectric matrix at one q-point with its ground state (10 atoms, 4 k-points, 1,064 empty bands, 150 eV screening cutoff): 19 s on 16 vCPUs (AMD EPYC).", "Our DFT code, DD-RSH-CAM single point (10 atoms, 100 k-points): 35 min on 16 vCPUs (AMD EPYC).", "Our DFT code, DD-RSH-CAM's screened stand-in single point with band energies (10 atoms, 100 k-points, bands at 1 k-point): 37 min on 16 vCPUs (AMD EPYC).", "Our DFT code, r²SCAN single point, 2 runs (10 atoms): 12 s (49 k-points) and 19 s (196 k-points) on 4 vCPUs (AMD EPYC).", "Our DFT code, r²SCAN single point with band energies, 2 runs (10 atoms, 121 k-points): 11 s (bands at 3 k-points) and 28 s (bands at 72 k-points) on 4 vCPUs (AMD EPYC).", "Our DFT code, HSE06 single point with band energies (10 atoms, 100 k-points, bands at 1 k-point): 29 min on 16 vCPUs (AMD EPYC).", "Our DFT code, r²SCAN single point with band energies (10 atoms, 100 k-points, bands at 4 k-points): 9 s on 4 vCPUs (AMD EPYC).", "Our DFT code, r²SCAN DFPT Γ-point phonons, permittivity and Born charges with their ground state (10 atoms, 121 k-points, 800-point k-mesh for the density and further k-points of its own for the field's response): 1.8 min on 16 vCPUs (AMD EPYC).", "pydefect, finite-size charge corrections, 32 runs: 2 to 6 s each on 4 vCPUs, summing to 1.9 min.", "Its runs, timed or not, include those on the perfect crystal, and the semilocal search for the defect's structures."]}}